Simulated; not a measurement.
{"formula": "CsYTe3O8", "space_group": "R-3", "property": "relaxed structure and ground state", "method": {"name": "revPBE", "program": "dft", "in_general": "The crystal is relaxed with density functional theory in a plane-wave PAW code, using revPBE, a GGA functional, with spin. DFT starts from a learned potential's guess (PET-MAD or PET-OMat) where that lies near the starting structure, and from the starting structure too where the guess goes far. A few collinear magnetic orders are tried wherever a moment survives, and the relaxation keeps the starting symmetry unless such an order lowers it. All this is at 0 K, for perfectly ordered crystals, without zero-point energy, spin–orbit coupling, a Hubbard U or long-range dispersion forces."}, "structure": {"cell": {"a": 7.546, "c": 30.112}, "sites": [["Cs", "6c", 0, 0, 0.1426], ["Y", "3a", 0, 0, 0], ["Y", "3b", 0, 0, 0.5], ["Te", "18f", -0.0005, 0.4829, 0.9378], ["O", "6c", 0, 0, 0.2597], ["O", "6c", 0, 0, 0.3842], ["O", "18f", 0.0092, 0.2448, 0.9529], ["O", "18f", 0.0461, 0.5582, 0.1238]], "relaxed_in": "revPBE", "starting_structure": "a measured one from the Crystallography Open Database", "before_relaxation": {"space_group": "R-3", "cell": {"a": 7.377, "c": 28.933}, "sites": [["Cs", "6c", 0, 0, 0.1426], ["Y", "3a", 0, 0, 0], ["Y", "3b", 0, 0, 0.5], ["Te", "18f", 0.0017, 0.4951, 0.94], ["O", "6c", 0, 0, 0.2593], ["O", "6c", 0, 0, 0.3819], ["O", "18f", 0.0063, 0.2477, 0.9513], ["O", "18f", 0.0424, 0.5274, 0.1228]]}}, "values": {"volume_Å3_per_atom": 19.04, "density_g_per_cm3": 4.92, "formation_energy_eV_per_atom": -1.545, "band_gap_eV": 3.45, "least_direct_gap_eV": 3.53, "magnetic_order": "none"}, "measured": ["Measured at 298 K: a = 7.377 Å and c = 28.933 Å (Kim et al., Inorganic Chemistry, 2014; COD 4341956). The relaxed volume is 8.9% larger. In the measured cell, the relaxed fractional coordinates put every atom within 0.22 Å of its measured place."], "notes_on_the_results": {"notes": ["Relaxed CsYTe₃O₈: space group R-3, 26 atoms in the primitive cell, 19.04 Å³ per atom, 4.92 g/cm³", "Neighbours: Cs has 10 O at 3.21 to 3.57 Å [3 more O at 4.09 Å]. Y1 and Y2 have 6 O at 2.29 to 2.30 Å [YO₆ octahedron, angles 86 to 94°]. Te has 4 O (1 at 1.88, 1 at 1.89 and 2 at 2.21 Å, the nearest two 100° apart). O1 has 3 Te at 2.21 Å and 1 Cs at 3.53 Å. O2 has 3 Te at 2.21 Å. O3 has 1 Te at 1.89 Å, 1 Y at 2.30 Å and 1 Cs at 3.40 Å. O4 has 1 Te at 1.88 Å, 1 Y at 2.29 Å and 2 Cs at 3.21 and 3.57 Å.", "Formation energy: −1.545 eV per atom, from bcc Cs (space group Im-3m), hcp Y (space group P6_3/mmc), trigonal Te (space group P3_121) and O₂ molecules.", "Magnetism: no moments survive from a start with parallel spins.", "Band gap (revPBE): 3.45 eV, indirect, from a point near k = (0.04, 0.29, 0.5) to Γ. The least direct gap is 3.53 eV, at Γ. Here k is in the reciprocal axes of the conventional cell."]}, "run_times": {"this_calculation": ["revPBE single point, 2 runs (26 atoms): 10 s (25 k-points, spin-polarised) and 10 s (81 k-points) on 4 vCPUs (AMD EPYC).", "revPBE relaxation (26 atoms, 25 k-points, 8 steps): 13 s on 16 vCPUs (AMD EPYC).", "revPBE single point with band energies, 3 runs (26 atoms, 25 k-points): from 6 s (bands at 25 k-points) to 6 s (bands at 38 k-points) on 16 vCPUs (AMD EPYC), summing to 18 s.", "Together these used 9.6 vCPU-minutes."]}}